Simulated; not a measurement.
{"formula": "Y3AlN", "space_group": "Cmcm", "property": "plasma frequency and Fermi velocity", "method": {"name": "r²SCAN", "program": "The DFT code and BoltzTraP2 26.3.1", "known_error": "In our tests on 28 metals, its plasma frequencies missed the measured ones by 13% in the median and were mostly too high, most of all in the magnets Fe and FeSn, at 1.7 and 2.6 times the measured."}, "notes": ["BoltzTraP2 interpolated the bands from 228 irreducible k-points. The sums over the Fermi surface are at 300 K, without spin–orbit coupling. The plasma frequency is Drude's, unscreened. All electrons are taken to have one mean free path λ, which isn't calculated. Correlations that make electrons heavier are left out.", "These are the figures of the magnetic order that is given, and can change much with that order.", "The remaining notes are on the crystal's structure and ground state.", "r²SCAN can give a metal moments that are too large, or that the real one lacks, and can choose the wrong order."], "caution": "Some of these results are doubtful; see the notes after them.", "values": {"plasma_frequency_eV": 2.24, "rms_fermi_velocity_1e5_m_per_s": 3.45, "resistivity_times_mean_free_path_1e-16_ohm_m2": 41.9, "lowest_plasma_frequency_eV": 0.75, "highest_plasma_frequency_eV": 3.71, "resistivity_times_mean_free_path_along_best_axis_1e-16_ohm_m2": 16.7, "resistivity_times_mean_free_path_along_worst_axis_1e-16_ohm_m2": 198}, "structure": {"cell": {"a": 3.59, "b": 12.789, "c": 9.633}, "sites": [["Y", "4c", 0, 0.0457, 0.25], ["Y", "8f", 0, 0.3764, 0.0451], ["Al", "4c", 0, 0.7426, 0.25], ["N", "4a", 0, 0, 0]], "relaxed_in": "r²SCAN", "starting_structure": "a calculated one from the Alexandria database"}, "ground_state": {"method": "r²SCAN", "program": "dft", "energy_above_hull_meV_per_atom": 97, "magnetic_order": "antiferromagnetic"}, "notes_on_the_results": {"notes": ["The plasma frequency is 3.71 eV along a, 0.85 along c and 0.75 along b, with a root mean square of 2.24. On their own k-mesh, these sums have 0.36 states per eV and atom at the Fermi level.", "The resistivity times λ is 16.7 × 10⁻¹⁶ Ω m² along a, 149 along c and 198 along b, with a harmonic mean of 41.9.", "Its free electrons move almost only along one direction. Such a metal often opens a gap by a Peierls distortion, which needs a larger cell or less symmetry than the relaxation allows.", "The remaining notes are on the crystal's structure and ground state.", "The crystal lies 97 meV per atom above another structure of this formula, one built by analogy with a form of Dy₃AlN, in space group Pm-3m."]}, "run_times": {"this_property": ["r²SCAN single point with band energies, 5 runs (20 atoms, 216 k-points, spin-polarised): from 36 s (bands at 40 k-points) to 70 s (bands at 320 k-points) on 16 vCPUs (AMD EPYC), summing to 4.5 min.", "BoltzTraP2, band interpolation and Boltzmann transport, 3 runs (20 atoms, 24 bands): from 4 s (40 irreducible k-points) to 6 s (228 irreducible k-points) on 4 vCPUs (AMD EPYC), summing to 14 s.", "Together these used 73 vCPU-minutes."]}}